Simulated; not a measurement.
{"formula": "Mn3Al9Si", "space_group": "P6_3/mmc", "property": "dilute substitutional solute", "of": {"solute": "B", "on_the_site_of": "Si"}, "method": {"name": "r²SCAN supercell, relaxed in a fixed cell and corrected for its strain", "program": "dft", "known_error": "In pure non-magnetic metals, plain r²SCAN missed 22 measured heats of solution by 0.13 eV on average and up to 0.5, 32 changes of volume by 0.6 Å³ and up to 3.8, with transition metals' the worst, and 18 bindings with a vacancy by 0.07 eV and up to 0.2, and all three heats at saturation were 0.3 to 0.7 eV too high; no compound was checked; no magnet was checked in this functional."}, "notes": ["One atom of B took the place of one of Si in a ferromagnetic supercell of 78 atoms that repeats every 10.7 Å, and the atoms were relaxed in the fixed cell.", "The remaining notes are on the crystal's structure and ground state.", "r²SCAN can give a metal moments that are too large, or that the real one lacks, and can choose the wrong order."], "values": {"replaces": "Si", "heat_of_solution_from_its_element_eV": 0.86, "chemical_potential_of_the_replaced_atom_for_that_heat_from_its_element_eV": -0.37, "heat_of_solution_at_saturation_eV": 1.05, "change_of_volume_Å3_per_solute_atom": -8.3, "solute_moment_μB": -0.1}, "structure": {"cell": {"a": 7.47, "c": 7.677}, "sites": [["Mn", "6h", 0.1166, 0.2332, 0.25], ["Al", "6h", 0.4574, 0.9148, 0.25], ["Al", "12k", 0.2026, 0.4052, 0.562], ["Si", "2a", 0, 0, 0]], "relaxed_in": "r²SCAN", "starting_structure": "a calculated one from the Materials Project"}, "ground_state": {"method": "r²SCAN", "program": "dft", "energy_above_hull_meV_per_atom": 0, "magnetic_order": "ferromagnetic"}, "notes_on_the_results": {"notes": ["Its heat of solution on Si is 0.86 eV, counted from α-rhombohedral B (space group R-3m). That is for the growth of the host that favours the solute most, with a chemical potential, counted from the element at 0 K, of −0.37 eV for Si, in equilibrium with solid Mn₃Al₁₀ from the Materials Project and solid Mn₃Al₅ from Alexandria. At saturation the heat on Si is 1.05 eV, with chemical potentials, counted from the elements at 0 K, of −0.09 eV for B and −0.28 eV for Si, in equilibrium with solid Mn₃Al₁₀ from the Materials Project, solid Al₂₃B₅₀ from the Materials Project and solid Mn₃AlB₄ (structure by analogy). That heat depends on how stable solid Mn₃AlB₄ really is, for which only a predicted structure was used. The higher the heat at saturation, the less dissolves there. The other elements' sites weren't calculated, and may be cheaper.", "Relaxing moves the nearest atoms: 6 Mn by 0.06 Å inwards; 6 Al by 0.05 Å inwards. The B stays on the site, and as nearest neighbours has 6 Mn at 2.38 Å and 6 Al at 2.61 Å. By the cell's stress and the host's bulk modulus, each atom of B would shrink the crystal by 8.3 Å³, or 58% of a mean atom's volume. For the fixed cell's strain, 0.02 eV has been taken off its energy there. The B has a moment of 0.11 μB, against the host's. It changes the crystal's net moment by +0.14 μB.", "No site between the atoms was calculated, and B usually prefers one in a metal. The cell was relaxed again after the B had been pushed 0.3 Å off its place, so that no symmetry could hold it. That gained no more than 0.02 eV. A lower form may still have been missed. Zero-point motion and the entropy of vibrations are left out."]}, "run_times": {"this_property": ["Choice of a supercell: 2 s on 16 vCPUs (AMD EPYC).", "r²SCAN single point (26 atoms, 525 k-points, spin-polarised): 10 s on one H100 GPU.", "r²SCAN single point, 3 runs (spin-polarised): from 1.9 min (78 atoms, 175 k-points) to 2.9 min (26 atoms, 525 k-points) on 16 vCPUs (AMD EPYC), summing to 7.3 min.", "r²SCAN relaxation in a fixed cell, 3 runs (78 atoms, 3×3×3 k-mesh, spin-polarised): from 25 s (4 steps) to 2.9 min (6 steps) on 16 vCPUs (AMD EPYC), summing to 4.2 min.", "Together these used 3.1 vCPU-hours and 10 s of an H100.", "Its runs, timed or not, include those on the perfect crystal, but not any shared ones behind its elements' energies and its competing phases."]}}